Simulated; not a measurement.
{"formula": "Sr3GaP3", "space_group": "Cmce", "property": "phonon spectrum", "method": {"name": "harmonic phonons by finite displacements in r²SCAN+rVV10", "program": "The DFT code for the forces and phonopy 4.13 for the interpolation, with our own scripts for the force constants and sums", "known_error": "In our tests of r²SCAN on insulators without moments, the highest optical frequency at Γ, without any longitudinal shift, was typically 1.3% from the measured one (91 crystals) and the entropy at 298 K 1.2% (62), with nine in ten within about 6 and 4%, but one soft polar mode was 30% too low."}, "notes": ["The force constants are from frozen waves at 6 distinct wavevectors, on a superlattice that is at least 12 Å across.", "The LO–TO splitting is from Born charges and ε∞ found by perturbation theory with r²SCAN.", "The optical frequencies at Γ are without the shift of the longitudinal modes.", "The sums over the modes are given whether or not the crystal survives to each temperature, and leave out anharmonicity and thermal expansion.", "An instability between the calculated wavevectors could be missed, as could a weak one to a uniform strain.", "The Debye temperature is that of a Debye spectrum with the same mean frequency, and can lie far from the usual one, which rests on the sound waves.", "The dispersion's lines are in the reciprocal axes of the conventional cell, and run from Γ up to the wave that doubles the primitive cell. A point with * is interpolated, which is least sure for the lowest branches, and can make a real mode imaginary. At ζ = 0 the longitudinal modes have their shift for that direction.", "Wavevectors q are in the reciprocal axes of the conventional cell."], "caution": "The crystal's structure or ground state is in some doubt; see the notes after the results.", "values": {"has_imaginary_modes": false, "highest_frequency_cm-1": 338, "optical_frequencies_at_gamma_cm-1": [52, 53, 55, 67, 76, 76, 78, 78, 81, 88, 90, 91, 93, 94, 98, 98, 99, 100, 102, 104, 107, 108, 108, 109, 113, 113, 117, 122, 128, 128, 132, 133, 135, 140, 146, 149, 153, 155, 160, 160, 161, 166, 167, 168, 169, 175, 176, 177, 183, 185, 185, 187, 187, 189, 194, 197, 200, 206, 209, 210, 210, 215, 221, 229, 234, 256, 262, 266, 279, 295, 298, 300, 301, 303, 308, 309, 310, 321, 324, 327, 331], "highest_longitudinal_frequency_at_gamma_cm-1": 338, "frequencies_at_zone_boundary_cm-1": {"q = (0, 0, 1/2)": [32, 32, 36, 36, 67, 67, 67, 67, 80, 80, 83, 83, 86, 86, 86, 86, 87, 87, 96, 96, 100, 100, 105, 105, 108, 108, 113, 113, 115, 115, 126, 126, 129, 129, 136, 136, 141, 141, 158, 158, 159, 159, 162, 162, 163, 163, 167, 167, 177, 177, 184, 184, 184, 184, 187, 187, 194, 194, 202, 202, 207, 207, 210, 210, 224, 224, 233, 233, 257, 257, 274, 274, 298, 298, 300, 300, 308, 308, 319, 319, 324, 324, 335, 335], "q = (1, 0, 0)": [42, 42, 44, 45, 72, 72, 75, 75, 78, 80, 81, 82, 87, 87, 88, 89, 91, 93, 94, 95, 96, 98, 100, 101, 109, 110, 111, 113, 117, 119, 121, 122, 125, 125, 128, 137, 139, 146, 147, 149, 150, 161, 162, 164, 164, 166, 168, 171, 176, 181, 182, 183, 185, 186, 188, 189, 193, 194, 194, 199, 203, 203, 215, 221, 222, 229, 231, 237, 256, 261, 273, 293, 295, 296, 298, 302, 303, 315, 318, 324, 328, 328, 329, 329], "q = (1, 0, 1/2)": [56, 56, 56, 56, 64, 64, 66, 66, 79, 79, 86, 86, 88, 88, 91, 91, 93, 93, 97, 97, 100, 100, 100, 100, 101, 101, 112, 112, 114, 114, 124, 124, 125, 125, 129, 129, 140, 140, 152, 152, 156, 156, 163, 163, 163, 163, 171, 171, 180, 180, 183, 183, 187, 187, 187, 187, 194, 194, 199, 199, 201, 201, 217, 217, 230, 230, 230, 230, 258, 258, 280, 280, 297, 297, 302, 302, 307, 307, 324, 324, 328, 328, 329, 329], "q = (1/2, 1/2, 0)": [59, 59, 69, 69, 71, 71, 75, 75, 80, 80, 82, 82, 86, 86, 88, 88, 91, 91, 96, 96, 99, 99, 101, 101, 107, 107, 108, 108, 117, 117, 119, 119, 128, 128, 138, 138, 145, 145, 155, 155, 159, 159, 166, 166, 170, 170, 175, 175, 179, 179, 185, 185, 189, 189, 196, 196, 198, 198, 205, 205, 207, 207, 222, 222, 225, 225, 233, 233, 262, 262, 270, 270, 298, 298, 305, 305, 310, 310, 314, 314, 321, 321, 331, 331], "q = (1/2, 1/2, 1/2)": [64, 64, 65, 65, 72, 72, 75, 75, 78, 78, 81, 81, 82, 82, 89, 89, 91, 91, 98, 98, 100, 100, 101, 101, 107, 107, 111, 111, 114, 114, 123, 123, 128, 128, 137, 137, 147, 147, 155, 155, 159, 159, 165, 165, 168, 168, 173, 173, 179, 179, 185, 185, 189, 189, 194, 194, 197, 197, 205, 205, 206, 206, 222, 222, 226, 226, 232, 232, 262, 262, 268, 268, 301, 301, 305, 305, 307, 307, 315, 315, 319, 319, 332, 332]}, "dispersion_cm-1": {"(ζ, 0, 0)": {"ζ = 0": [0, 0, 0, 52, 53, 55, 67, 76, 76, 77, 78, 81, 88, 90, 91, 93, 94, 98, 99, 100, 101, 102, 104, 107, 108, 108, 109, 113, 113, 117, 122, 128, 132, 133, 134, 135, 146, 146, 149, 153, 155, 160, 160, 161, 166, 167, 168, 169, 175, 176, 177, 183, 185, 185, 187, 187, 189, 194, 197, 200, 206, 210, 210, 215, 221, 229, 234, 237, 256, 262, 266, 294, 295, 298, 300, 301, 308, 309, 310, 321, 324, 327, 331, 335], "ζ = 1/2*": [22, 23, 44, 55, 57, 62, 65, 69, 77, 80, 83, 84, 86, 87, 91, 93, 93, 94, 96, 99, 99, 100, 103, 106, 109, 111, 111, 114, 116, 116, 120, 122, 125, 131, 132, 135, 144, 146, 147, 151, 153, 160, 162, 164, 164, 165, 168, 171, 175, 178, 179, 185, 185, 187, 188, 188, 191, 191, 196, 199, 204, 205, 215, 218, 221, 229, 232, 237, 256, 262, 270, 293, 296, 297, 297, 303, 305, 311, 315, 323, 325, 328, 330, 333], "ζ = 1": [42, 42, 44, 45, 72, 72, 75, 75, 78, 80, 81, 82, 87, 87, 88, 89, 91, 93, 94, 95, 96, 98, 100, 101, 109, 110, 111, 113, 117, 119, 121, 122, 125, 125, 128, 137, 139, 146, 147, 149, 150, 161, 162, 164, 164, 166, 168, 171, 176, 181, 182, 183, 185, 186, 188, 189, 193, 194, 194, 199, 203, 203, 215, 221, 222, 229, 231, 237, 256, 261, 273, 293, 295, 296, 298, 302, 303, 315, 318, 324, 328, 328, 329, 329]}, "(0, ζ, 0)": {"ζ = 0": [0, 0, 0, 52, 53, 55, 67, 76, 76, 77, 78, 81, 88, 90, 91, 93, 94, 98, 98, 99, 100, 102, 104, 107, 108, 108, 109, 113, 113, 117, 122, 128, 128, 132, 133, 135, 140, 149, 149, 153, 155, 160, 160, 161, 167, 168, 169, 173, 175, 177, 183, 185, 185, 187, 187, 189, 191, 197, 200, 206, 208, 209, 210, 210, 215, 229, 234, 245, 256, 262, 266, 279, 295, 298, 300, 301, 303, 309, 310, 321, 324, 326, 327, 338], "ζ = 1/2*": [57, 61, 70, 70, 71, 72, 74, 77, 78, 78, 83, 83, 84, 86, 86, 89, 90, 92, 92, 97, 98, 100, 100, 105, 105, 106, 107, 112, 116, 119, 119, 123, 125, 127, 135, 142, 142, 145, 155, 157, 158, 162, 165, 169, 170, 171, 172, 177, 179, 179, 183, 186, 189, 190, 195, 196, 196, 198, 204, 204, 208, 209, 222, 223, 224, 225, 233, 234, 261, 262, 267, 272, 297, 300, 305, 307, 307, 310, 314, 315, 318, 323, 330, 331], "ζ = 1": [42, 42, 44, 45, 72, 72, 75, 75, 78, 80, 81, 82, 87, 87, 88, 89, 91, 93, 94, 95, 96, 98, 100, 101, 109, 110, 111, 113, 117, 119, 121, 122, 125, 125, 128, 137, 139, 146, 147, 149, 150, 161, 162, 164, 164, 166, 168, 171, 176, 181, 182, 183, 185, 186, 188, 189, 193, 194, 194, 199, 203, 203, 215, 221, 222, 229, 231, 237, 256, 261, 273, 293, 295, 296, 298, 302, 303, 315, 318, 324, 328, 328, 329, 329]}, "(0, 0, ζ)": {"ζ = 0": [0, 0, 0, 52, 54, 55, 67, 76, 76, 77, 78, 81, 89, 90, 91, 93, 94, 98, 98, 99, 100, 102, 104, 107, 108, 109, 109, 113, 113, 117, 122, 128, 128, 132, 133, 135, 140, 146, 149, 153, 155, 160, 161, 166, 167, 167, 169, 169, 175, 176, 177, 183, 185, 185, 187, 189, 194, 197, 200, 200, 206, 209, 210, 210, 221, 229, 232, 234, 256, 262, 266, 279, 296, 298, 300, 303, 308, 309, 310, 321, 324, 327, 331, 338], "ζ = 1/4*": [17, 19, 35, 44, 49, 61, 69, 76, 77, 80, 80, 82, 87, 88, 89, 91, 94, 94, 98, 98, 100, 100, 102, 105, 107, 110, 111, 112, 113, 117, 123, 129, 130, 131, 134, 136, 140, 146, 152, 155, 158, 160, 161, 163, 165, 166, 168, 170, 175, 176, 180, 184, 185, 185, 186, 189, 194, 196, 198, 204, 205, 209, 210, 210, 222, 227, 232, 233, 256, 259, 270, 278, 297, 298, 299, 304, 305, 309, 315, 321, 324, 326, 333, 337], "ζ = 1/2": [32, 32, 36, 36, 67, 67, 67, 67, 80, 80, 83, 83, 86, 86, 86, 86, 87, 87, 96, 96, 100, 100, 105, 105, 108, 108, 113, 113, 115, 115, 126, 126, 129, 129, 136, 136, 141, 141, 158, 158, 159, 159, 162, 162, 163, 163, 167, 167, 177, 177, 184, 184, 184, 184, 187, 187, 194, 194, 202, 202, 207, 207, 210, 210, 224, 224, 233, 233, 257, 257, 274, 274, 298, 298, 300, 300, 308, 308, 319, 319, 324, 324, 335, 335]}}, "density_of_states": {"bin_width_cm-1": 20, "percent_of_modes": [0, 1, 3, 8, 14, 10, 7, 6, 10, 11, 5, 6, 1, 3, 3, 7, 5]}, "mean_frequency_cm-1": 169, "mean_frequency_by_element_cm-1": {"Sr": 111, "Ga": 176, "P": 224}, "debye_temperature_of_the_mean_frequency_K": 324, "widest_gap_cm-1": 11, "branch_groups": [{"branches": 68, "range_cm-1": [0, 245], "kinetic_energy_percent": {"Sr": 53, "P": 34, "Ga": 14}}, {"branches": 16, "range_cm-1": [256, 338], "kinetic_energy_percent": {"P": 81, "Ga": 17}}], "zero_point_energy_meV_per_atom": 31.4, "vibrational_free_energy_meV_per_atom": {"50 K": 31, "100 K": 27, "200 K": 7, "298 K": -23, "600 K": -158, "1000 K": -397}, "vibrational_entropy_J_per_K_mol_atoms": {"50 K": 3.6, "100 K": 11.7, "200 K": 24.9, "298 K": 34.0, "600 K": 50.8, "1000 K": 63.4}, "isochoric_heat_capacity_J_per_K_mol_atoms": {"50 K": 7.5, "100 K": 15.8, "200 K": 21.7, "298 K": 23.4, "600 K": 24.5, "1000 K": 24.8}, "isochoric_specific_heat_at_298_K_J_per_g_K": 0.384, "mean_on_site_force_constant_N_per_m": {"Sr": 73, "Ga": 152, "P": 101}, "rms_displacement_along_one_axis_at_298_K_Å": {"Sr": 0.101, "Ga": 0.09, "P": 0.097}, "rms_displacement_along_one_axis_at_0_K_Å": {"Sr": 0.044, "Ga": 0.042, "P": 0.054}, "rms_displacement_by_axis_at_298_K_Å": {"Sr": {"a": 0.103, "b": 0.103, "c": 0.098}, "Ga": {"a": 0.089, "b": 0.089, "c": 0.092}, "P": {"a": 0.095, "b": 0.101, "c": 0.095}}}, "structure": {"cell": {"a": 18.733, "b": 6.382, "c": 12.385}, "sites": [["Sr", "8f", 0, 0.1781, 0.1492], ["Sr", "16g", 0.1764, 0.1901, 0.8692], ["Ga", "8d", 0.4138, 0, 0], ["P", "8f", 0, 0.2042, 0.3983], ["P", "16g", 0.1588, 0.2044, 0.6199]], "relaxed_in": "r²SCAN+rVV10", "starting_structure": "a measured one from the Crystallography Open Database"}, "ground_state": {"method": "r²SCAN+rVV10", "program": "dft", "energy_above_hull_meV_per_atom": 0, "magnetic_order": "none"}, "notes_on_the_results": {"notes": ["The zone's boundary is listed only where a wave doubles the cell. The softest mode there has 64% of its kinetic energy on Sr, 20% on P and 16% on Ga, and moves the atoms mostly along a.", "The remaining notes are on the crystal's structure and ground state.", "Learned potentials relaxed some other structures of this formula and put them higher, and DFT didn't calculate them, so one may still be lower.", "At its size, the gap in r²SCAN+rVV10 is typically 20 to 40% too narrow, by our tests, and can be under half the real one."]}, "run_times": {"this_property": ["r²SCAN+rVV10 single point, 103 runs: from 28 s (28 atoms, 96 k-points) to 2.8 min (56 atoms, 48 k-points) on 16 vCPUs, summing to 3.1 h.", "r²SCAN DFPT permittivity and Born charges with their ground state (28 atoms, 45 k-points, further k-points of its own for the field's response): 3.0 min on 16 vCPUs (AMD EPYC).", "phonopy, phonon spectrum and thermal properties from given force constants (28 atoms): 10 s on 4 vCPUs (Intel Xeon).", "phonopy, phonon density of states from given force constants (28 atoms): 3 s on 4 vCPUs (Intel Xeon).", "phonopy, phonon dispersion from given force constants (28 atoms): 3 s on 4 vCPUs (Intel Xeon).", "Together these used 50 vCPU-hours."]}}